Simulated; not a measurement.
{"series": "Zn adatoms on faces of Fe", "what_changes": "the face", "about": "These values are gathered from the members' own records, and the series may have further members that aren't given here. A pair of members is compared in the methods that have both. The methods disagree on it if two put it in opposite orders, each by more than any stated margin, and it's otherwise too close to tell if one is within that margin. Signs are counted likewise. A percentage is null where the mean size is within the margin. Agreement between methods doesn't show that they're right.", "quantities": [{"quantity": "barrier for hopping, in the easiest direction, in eV", "methods_and_checks": ["Plane-wave PAW in the DFT code. Sites and paths were searched on a learned potential that was corrected to each member's first method, and were converged in every semilocal one, while any hybrid's values are single points. A barrier for hopping is the highest saddle on the lowest route that was found from the adatom's lowest site to a copy of it, less that site's energy. On flat faces, mostly of metals, r²SCAN+rVV10's barriers have a median error of 26% against 87 measurements, which misses our mark of 20%."], "members": [{"member": "Fe(100)", "RPBE": 0.265, "r²SCAN+rVV10": 0.561}, {"member": "Fe(110)", "RPBE": 0.105, "r²SCAN+rVV10": 0.127}], "agreement": {"margin": 0.02, "r²SCAN+rVV10 against RPBE": {"on_each_member's_sign": {"agree": 2, "disagree": 0}, "on_each_pair's_order": {"agree": 1, "disagree": 0}, "mean_difference": 0.159, "mean_absolute_difference_as_percent_of_the_mean_size": 85.9, "mean_absolute_difference_in_changes_between_members_as_percent_of_their_mean_size": 171.2}}}, {"quantity": "adsorption energy, in eV", "methods_and_checks": ["Plane-wave PAW in the DFT code. Sites and paths were searched on a learned potential that was corrected to each member's first method, and were converged in every semilocal one, while any hybrid's values are single points. An adsorption energy is from the clean slab and the free atom, and is negative where the atom binds. Against 26 measured adsorption energies of metal atoms, nearly all on metals, r²SCAN+rVV10's median error is 26% (0.53 eV; always guessing the measured median gives 15%), and it binds too strongly in 21. That misses our mark of 10%."], "members": [{"member": "Fe(100)", "RPBE": -0.876, "r²SCAN+rVV10": -1.579}, {"member": "Fe(110)", "RPBE": -1.249, "r²SCAN+rVV10": -2.005}], "agreement": {"margin": 0.02, "r²SCAN+rVV10 against RPBE": {"on_each_member's_sign": {"agree": 2, "disagree": 0}, "on_each_pair's_order": {"agree": 1, "disagree": 0}, "mean_difference": -0.729, "mean_absolute_difference_as_percent_of_the_mean_size": 68.7, "mean_absolute_difference_in_changes_between_members_as_percent_of_their_mean_size": 14.2}}}]}